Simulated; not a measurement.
{"formula": "SiSe2", "space_group": "P2_1/c", "property": "electric field gradients and quadrupole couplings", "method": {"name": "r²SCAN+rVV10", "program": "dft", "known_error": "In our tests on 74 crystals, 83 quadrupole couplings of various elements lay typically 10% from the measured ones, and within 25% four times in five, though small ones can be far off."}, "notes": ["The gradients are for atoms at rest. Vzz is the tensor's principal value of largest size. A site's number counts its element's sites in the structure's order.", "The remaining notes are on the crystal's structure and ground state.", "The gap in r²SCAN+rVV10 is typically 20 to 30% too narrow, by our tests."], "values": {"sites": {"Si1": {"Vzz_1e21_V_per_m2": 0.41, "asymmetry": 0.29}, "Si2": {"Vzz_1e21_V_per_m2": 0.59, "asymmetry": 0.23}, "Se1": {"Vzz_1e21_V_per_m2": -31.4, "asymmetry": 0.53, "Vzz_axis": "at 89° to its shortest bond (to Si)"}, "Se2": {"Vzz_1e21_V_per_m2": -31.5, "asymmetry": 0.5, "Vzz_axis": "at 89° to its shortest bond (to Si)"}, "Se3": {"Vzz_1e21_V_per_m2": -33.2, "asymmetry": 0.56, "Vzz_axis": "at 90° to its shortest bond (to Si)"}, "Se4": {"Vzz_1e21_V_per_m2": -32.5, "asymmetry": 0.46, "Vzz_axis": "at 88° to its shortest bond (to Si)"}}}, "structure": {"cell": {"a": 6.303, "b": 16.983, "c": 6.173, "beta": 100.23}, "sites": [["Si", "4e", 0.1231, 0.0644, 0.1221], ["Si", "4e", 0.3649, 0.1951, 0.3578], ["Se", "4e", 0.0084, 0.0488, 0.7525], ["Se", "4e", -0.0024, 0.681, 0.2583], ["Se", "4e", 0.4929, 0.1918, 0.7288], ["Se", "4e", 0.4856, 0.0778, 0.2434]], "relaxed_in": "r²SCAN+rVV10", "starting_structure": "a calculated one from the Materials Cloud three-dimensional crystals database, as copied in the data set Massive Atomic Diversity"}, "ground_state": {"method": "r²SCAN+rVV10", "program": "dft", "energy_above_hull_meV_per_atom": 0, "magnetic_order": "none"}, "notes_on_the_results": {"notes": ["By Löwdin's projections, Se2's p orbital along the axis of Vzz holds 1.76 electrons, and the two across it 1.32 each on average; Se3's p orbital along the axis of Vzz holds 1.78 electrons, and the two across it 1.32 each on average; Se4's p orbital along the axis of Vzz holds 1.77 electrons, and the two across it 1.32 each on average. These counts move charge from anions to cations, so they compare only between sites with like neighbours, and to about 0.03 electron. They can explain a change of tens of percent in a gradient, but no smaller one."]}, "run_times": {"this_property": ["r²SCAN+rVV10 single point with electric field gradients (24 atoms, 64 k-points): 30 s on 16 vCPUs (Intel Xeon).", "r²SCAN+rVV10 single point (24 atoms, 64 k-points): 48 s on 16 vCPUs (AMD EPYC).", "Together these used 21 vCPU-minutes."]}}